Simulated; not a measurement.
{"formula": "DyMn6Ge6", "space_group": "P6/mmm", "property": "Bader charges", "method": {"name": "r²SCAN, with Bader's analysis of the density", "program": "our DFT code", "known_error": "In our tests on ten compounds of lanthanides with 4f in the core, our DFT code's charge on the lanthanide was 0.03 to 0.08 e higher than VASP's, and no other element's differed by more."}, "notes": ["Sites are numbered by element in the order of the structure's list, and are given only where an element's atoms differ by 0.05 e or more.", "A Bader charge is not an oxidation state: in a salt it's usually smaller, and in an alloy it also counts how the atoms share the space.", "Our own script averages the atoms' charges, and gives any maximum of the density on a bond between two like atoms of a non-metal or metalloid to those atoms.", "Electrons between the atoms, as in an electride, count as an atom's unless the density has a maximum there.", "The remaining notes are on the crystal's structure and ground state.", "Dy is calculated as trivalent, with its 4f electrons held in the core, so their moment and levels are left out. Its PAW file is pslibrary's, regenerated with an added f projector that was set by agreement with VASP.", "r²SCAN can give a metal moments that are too large, or that the real one lacks, and can choose the wrong order."], "structure": {"cell": {"a": 5.178, "c": 8.139}, "sites": [["Dy", "1a", 0, 0, 0], ["Mn", "6i", 0.5, 0, 0.2515], ["Ge", "2c", "1/3", "2/3", 0], ["Ge", "2d", "1/3", "2/3", 0.5], ["Ge", "2e", 0, 0, 0.3444]], "relaxed_in": "r²SCAN", "starting_structure": "a measured one from the Crystallography Open Database"}, "values": {"mean_charges_e": {"Dy": 1.51, "Mn": 0.26, "Ge": -0.51}, "charges_of_unlike_sites_e": {"Ge1": -0.81, "Ge2": -0.3, "Ge3": -0.44}, "mean_basin_volumes_Å3": {"Dy": 15.0, "Mn": 11.8, "Ge": 17.2}}, "ground_state": {"method": "r²SCAN", "program": "our DFT code", "energy_above_hull_meV_per_atom": 30, "magnetic_order_without_4f_moments": "antiferromagnetic"}, "run_times": {"this_property": ["Our DFT code, r²SCAN single point with Bader charges (26 atoms, 300 k-points, spin-polarised): 37 s on 16 vCPUs (AMD EPYC)."]}}